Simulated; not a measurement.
{"step": "Ru(Me-amd)2(CO)2* + O* → Ru(Me-amd)2(CO)* + CO2*", "abbreviations": {"Me-amd": "N,N'-dimethylacetamidinate, C4H9N2"}, "face": "Ru(10-15)", "about": "Part of a network of reactions for the thermal atomic layer deposition of Ru on itself. The slab was cut from the crystal at rev-vdW-DF2's lattice (a = 2.711, c = 4.276 Å), and is 7.2 Å thick, with its lowest 50% of atoms held. It has narrow (0001) terraces, between steps of both close-packed sorts. In rev-vdW-DF2's tests of this slab with Cl, CO and an adatom, a finer k-mesh than the energies' moved an energy of adsorption by up to 0.01 eV (0.6%), a wider cell (where the site was the same) by 0.01 eV (0.6%), and more held layers by 0.13 eV (7.0%), where the percentages are of those energies' mean size.", "method": "Plane-wave PAW DFT in our DFT code. rev-vdW-DF2 made the structures and vibrations, from starts that learned potentials proposed, and r²SCAN+rVV10, optB88-vdW and RPBE are single points on those structures. optB88-vdW is close kin to rev-vdW-DF2, so their agreement shows little, and RPBE has no dispersion, so it binds large fragments too weakly. A star marks what is adsorbed. Each fragment is alone in its cell on a clean face, where a film that grows is crowded and rough. Energies are electronic, with no zero-point energy unless they say so. The slab is Ru100, with its lowest 50 atoms held, in a cell of 1.69 nm² by 25 Å, with a dipole correction. Its k-mesh is 2×2 shifted for structures and 2×2 shifted for energies, which are extrapolated from a Gaussian smearing of 0.2 eV. Each energy had a search for lower electronic states. rev-vdW-DF2's also tested for a magnet, and the other methods have spin only where it found one. Wavenumbers are with the slab held still, so by the reduced mass the stretch of a bond to one of its atoms is too low, by up to about half where that atom is much the lighter. Reactants and products are each at their lowest found, and apart, from runs that aren't among those timed here. For a metal complex that any cycle doses, a whole silane, H2, O2, O3 and N2O, that is only among the forms in which it lands from the gas. Atoms count as bonded within 1.22 times the sum of their covalent radii plus 0.1 Å, and hollows of different stacking aren't told apart.", "search": "The learned potential PET-MAD began 36 scans and 80 guesses with the bonds half made, and refined the lowest. Another learned potential climbed from 32 copies of the lowest tops. DFT tried 1 of the lowest paths, and a lower one may exist. Moves between sites and conformers are taken to be faster than the step. One calculator jumped between all these structures, which is the likely cause of any warning on its trajectory's energy.", "known_errors": ["Against 15 barriers of small molecules on Ru, Rh, Ir and NiAl, derived from measurements (three are those of functionals that match molecular beams, one of them RPBE), the mean absolute error was 0.41 eV (46% of the mean size) in rev-vdW-DF2, 0.50 (55%) in r²SCAN+rVV10, 0.35 (39%) in optB88-vdW and 0.16 (18%) in RPBE. On average rev-vdW-DF2 put the 7 from the gas 0.56 eV (77%) too low, the 5 splittings on the surface 0.29 eV (31%) too low and the 3 recombinations 0.28 eV (22%) too high. In rev-vdW-DF2, 29 differences between them of over 0.2 eV (0.87 on average) were 58% off, and 86% had the right sign. So rev-vdW-DF2 missed our pass mark (0.2 eV and 25%, with differences under 50% off and 85% right in sign). RPBE met it. Trends between faces are barely tested. No measured case had a halogen, a precursor or a large ligand, or was on Mo or a silicide.", "In all 26 whole reactions that were checked against tabulated enthalpies (of metal halides, carbonyls and RuO₄), all four methods put the way from the gaseous precursor to the film too far uphill, by a mean 1.6 to 1.9 eV a molecule (47% to 57% of the mean size). Their spread doesn't show this error, and how it's shared among the steps is unknown.", "A random 162 steps were searched again on PET-MAD alone, about three times as hard and from another seed. In rev-vdW-DF2 its top was over 0.1 eV lower (about 14% of a typical barrier) in 24, and that much higher in 11. Only 10 of the lower ones were converged saddles that lead to the products, and those were at most 0.5 eV lower.", "As a test of the program alone, VASP made r²SCAN+rVV10 single points on the same structures for 1099 steps of smaller fragments without spin. Its barriers differed from our DFT code's by a mean 0.004 eV (0.6% of their mean size), and by at most 0.03."], "outcome": "On the lowest proposed path DFT couldn't converge this step's saddle, so the barrier is only an estimate, which may be too high or too low. The top is no stationary point: DFT relaxed it with its reacting coordinates held where PET-MAD's path was highest, and with springs on any other bond within the adsorbate that was about to part. ", "reaction_energy_eV": {"rev-vdW-DF2": -0.07, "r²SCAN+rVV10": -0.11, "optB88-vdW": -0.11, "RPBE": -0.19, "range": "0.12 eV, 100% of their mean size (0.04 eV without RPBE)", "signs": "agree"}, "in_rev-vdW-DF2": {"apart": {"Ru(Me-amd)2(CO)2*": "Ru to 2 Ru; N to 1 Ru (×3); C to 1 Ru (×3); N to 2 Ru; O to 1 Ru", "O*": "O to 2 Ru", "Ru(Me-amd)2(CO)*": "Ru to 5 Ru; N to 2 Ru; N to 1 Ru (×2); C to 1 Ru", "CO2*": "O to 1 Ru; C to 1 Ru; O to 2 Ru"}, "at_the_top": {"bonds_to_the_slab_Å": {"Ru1–Ru(s)": [2.71, 2.79, 2.94, 3.04], "N6–Ru(s)": [2.05], "C7–Ru(s)": [2.21], "N21–Ru(s)": [2.19], "N27–Ru(s)": [2.08], "C32–Ru(s)": [2.03], "O36–Ru(s)": [2.11, 2.2, 2.28]}, "own_bonds_Å": {"Ru1–N6": 2.1, "C2–N6": 1.46, "N6–C7": 1.41, "C7–C8": 1.5, "Ru1–N12": 2.29, "C7–N12": 1.44, "N12–C13": 1.47, "Ru1–N21": 2.35, "C17–N21": 1.48, "N21–C22": 1.41, "C22–C23": 1.51, "C22–N27": 1.31, "N27–C28": 1.47, "C32–O33": 1.19, "Ru1–C34": 1.85, "C34–O35": 1.17, "C32–O36": 1.64}, "bader_charge_e": -1.57, "bader_charges_e": {"Ru1": 0.65, "C2": 0.32, "N6": -1.01, "C7": 0.58, "C8": 0.03, "N12": -1.01, "C13": 0.33, "C17": 0.29, "N21": -0.99, "C22": 0.95, "C23": 0.02, "N27": -1.12, "C28": 0.3, "C32": 1.02, "O33": -1.13, "C34": 0.82, "O35": -1.14, "O36": -0.87}, "work_function_eV": {"clean": 4.87, "with_it": 3.98}, "d_band_centre_of_the_bonded_atoms_when_clean_eV": -1.47, "largest_move_of_a_slab_atom_Å": 0.09, "wavenumbers_cm-1": "340i 34 58 67 73 81 90 101 112 120 132 133 153 163 172 185 189 213 218 226 233 242 250 251 258 265 270 276 285 323 333 347 354 365 366 379 425 434 463 494 504 514 523 530 557 595 604 622 725 792 880 941 994 1000 1000 1016 1068 1069 1072 1082 1084 1089 1095 1103 1121 1132 1209 1242 1294 1343 1350 1352 1376 1381 1384 1385 1400 1410 1414 1417 1422 1428 1431 1433 1447 1450 1464 1516 1745 1869 2774 2890 2891 2904 2916 2934 2938 2954 2965 2999 3003 3004 3006 3022 3029 3039 3052 3066"}}, "notes": ["Ru(Me-amd)2(CO)2* is taken as it lands from the gas, with no full bond from its Ru to the slab. A form with one may be much lower, and may be the one in which it lands on another face.", "Whatever has over nine atoms other than H is in a wider cell than the rest. Each energy is taken against its own cell's clean slab."], "run_times": ["a search for a fragment's poses with the learned potential PET-MAD (135 atoms): 2,408 s on 16 vCPUs (AMD EPYC).", "a search for a step's saddles with the learned potential PET-MAD (136 atoms): 5,010 s on 16 vCPUs (AMD EPYC).", "rev-vdW-DF2 search for a saddle and its ends in our DFT code, with the learned potential PET-MAD choosing the steps (136 atoms): 31,397 s on 16 vCPUs (Intel Xeon).", "rev-vdW-DF2 relaxation of a slab in our DFT code (100 atoms): 60 s on 16 vCPUs (AMD EPYC).", "rev-vdW-DF2 single point on a slab in our DFT code, with a search for lower electronic states, 3 runs (100 to 136 atoms): 44 to 1,696 s each on 16 vCPUs (AMD EPYC, Intel Xeon).", "r²SCAN+rVV10 single point on a slab in our DFT code, with a search for lower electronic states, 2 runs (100 to 136 atoms): 226 to 555 s each on 16 vCPUs (AMD EPYC, Intel Xeon).", "optB88-vdW single point on a slab in our DFT code, with a search for lower electronic states, 2 runs (100 to 136 atoms): 54 to 187 s each on 16 vCPUs (AMD EPYC, Intel Xeon).", "RPBE single point on a slab in our DFT code, with a search for lower electronic states, 2 runs (100 to 136 atoms): 59 to 65 s each on 16 vCPUs (AMD EPYC, Intel Xeon).", "searches for saddles and their ends with a learned potential, and not DFT (136 atoms): 34 s on one shared H100.", "rev-vdW-DF2 force constants of an adsorbate by finite differences in our DFT code, 6 runs (136 atoms): 1,355 to 4,199 s each on 16 vCPUs (AMD EPYC, Intel Xeon)."]}